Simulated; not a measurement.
{"formula": "FeRuIrGe", "space_group": "F-43m", "property": "plasma frequency and Fermi velocity", "method": {"name": "r²SCAN", "program": "The DFT code and BoltzTraP2 26.3.1", "known_error": "In our tests on 28 metals, its plasma frequencies missed the measured ones by 13% in the median and were mostly too high, most of all in the magnets Fe and FeSn, at 1.7 and 2.6 times the measured."}, "notes": ["BoltzTraP2 interpolated the bands from 145 irreducible k-points. The sums over the Fermi surface are at 300 K, without spin–orbit coupling. The plasma frequency is Drude's, unscreened. All electrons are taken to have one mean free path λ, which isn't calculated. Correlations that make electrons heavier are left out.", "These are the figures of the magnetic order that is given, and can change much with that order.", "The remaining notes are on the crystal's structure and ground state.", "r²SCAN puts the magnetic metals Cr, Fe and Co too low in energy beside many of their compounds, so one that has been made can seem unstable, most of all where that element is among its competing phases.", "The magnetic orders were compared without spin–orbit coupling, which is strong on Ru, and can change which is lowest.", "r²SCAN can give a metal moments that are too large, or that the real one lacks, and can choose the wrong order."], "values": {"plasma_frequency_eV": 4.14, "rms_fermi_velocity_1e5_m_per_s": 4.06, "resistivity_times_mean_free_path_1e-16_ohm_m2": 16.9, "spin_polarisation_of_current_percent": 70}, "structure": {"cell": {"a": 6.004}, "sites": [["Fe", "4a", 0, 0, 0], ["Ru", "4c", 0.25, 0.25, 0.25], ["Ir", "4d", 0.75, 0.75, 0.75], ["Ge", "4b", 0.5, 0.5, 0.5]], "relaxed_in": "r²SCAN", "starting_structure": "a calculated one from the Alexandria database"}, "ground_state": {"method": "r²SCAN", "program": "dft", "energy_above_hull_meV_per_atom": 44, "magnetic_order": "ferromagnetic"}, "notes_on_the_results": {"notes": ["The mean plasma frequency is 3.81 eV for the majority spin and 1.61 eV for the minority spin, which add in squares. In these sums the two spins have 0.10 and 0.44 states per eV and atom, with root-mean-square velocities of 8.66 and 1.76 × 10⁵ m/s. With one relaxation time, the current's spin polarisation is 70%, in favour of the majority spin."]}, "run_times": {"this_property": ["r²SCAN single point with band energies, 3 runs (4 atoms, 16×16×16 k-mesh, spin-polarised): from 22 s (bands at 56 k-points) to 53 s (bands at 320 k-points) on 4 vCPUs (Intel Xeon), summing to 98 s.", "BoltzTraP2, band interpolation and Boltzmann transport, 2 runs (4 atoms, 11 bands): 22 s (145 irreducible k-points) and 23 s (56 irreducible k-points) on 4 vCPUs (Intel Xeon).", "Together these used 9.5 vCPU-minutes."]}}